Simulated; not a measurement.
{"formula": "Bi2IrSe4Cl", "space_group": "C2/m", "property": "band gap", "method": {"name": "HSE06, without phonons or spin–orbit coupling, but for the values that name the coupling", "program": "dft", "known_error": "We have no test on such crystals, and in our tests on nine compounds of Pd, Pt or Ir without moments, none an oxide, fluoride or chloride, HSE06 missed the measured gap by 0.3 eV on average, either way."}, "notes": ["In our tests on eight semiconductors of Ru or Ir, HSE06's gaps were 0.3 eV wider than measured on average, and r²SCAN's were the nearer in six.", "HSE06's band edges were sought on its k-mesh, at points where the ground state's bands lie at or near their edges, and where its own levels pointed to a narrower gap. So a place that symmetry doesn't fix is usually taken from those bands, and is only rough.", "The change that spin–orbit coupling makes to the gap is from HSE06 made self-consistent with it.", "Coordinates of k are in the reciprocal axes of the conventional cell."], "caution": "The crystal's structure or ground state is in some doubt; see the notes after the results.", "structure": {"cell": {"a": 12.243, "b": 3.929, "c": 8.735, "beta": 114.74}, "sites": [["Bi", "4i", 0.195, 0, 0.7188], ["Ir", "2a", 0, 0, 0], ["Se", "4i", 0.1515, 0, 0.3026], ["Se", "4i", 0.3853, 0, 0.0441], ["Cl", "2d", 0, 0.5, 0.5]], "relaxed_in": "r²SCAN+rVV10", "starting_structure": "a calculated one, made by putting other elements into a structure from the Materials Project or the Crystallography Open Database and relaxing it with the learned potential PET-OMat"}, "values": {"band_gap_eV": 1.13, "gap_type": "indirect", "valence_top_at": "near k = (0.33, 0, −0.5)", "conduction_bottom_at": "Γ", "least_direct_gap_eV": 1.22, "least_direct_gap_at": "Γ", "band_gap_with_spin_orbit_eV": 1.07, "least_direct_gap_with_spin_orbit_eV": 1.17}, "ground_state": {"method": "r²SCAN+rVV10", "program": "dft", "energy_above_hull_meV_per_atom": 37, "band_gap_eV": 0.59, "band_gap_with_spin_orbit_eV": 0.56, "magnetic_order": "none"}, "notes_on_the_results": {"notes": ["The coupling changes the ground state's gap by at most a third, and on average narrows its direct gaps by under a third of the least one, so the bands are taken not to be inverted by it.", "The remaining notes are on the crystal's structure and ground state.", "The crystal's relaxation moved far from the starting structure."]}, "run_times": {"this_property": ["HSE06 single point with band energies, 2 runs (8 atoms, bands at 9 k-points): 25 s (54 k-points) and 38 s (108 k-points) on 16 vCPUs (Intel Xeon).", "HSE06+SOC single point with band energies (8 atoms, 54 k-points, bands at 2 k-points): 2.2 min on 16 vCPUs (Intel Xeon).", "Together these used 53 vCPU-minutes."]}}